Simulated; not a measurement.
{"formula": "ScPtZn", "space_group": "Cmcm", "property": "Raman spectrum", "method": {"name": "harmonic modes at Γ, from force constants by perturbation theory in r²SCAN", "program": "The DFT code, with our own scripts for the modes and their symmetries", "known_error": "In our tests on 8 metals, half of 23 measured Raman lines were met within 2.1%, but three were 13 to 15% off."}, "notes": ["The lines' areas aren't calculated.", "The k-points can move a metal's low modes far: in our tests a denser mesh raised one by half in one metal, and made a large imaginary one real in another.", "The values leave out spin–orbit coupling."], "caution": "Some of these results are doubtful; see the notes after them.", "values": {"lines_allowed_by_symmetry": 6, "strongest_line_cm-1": null, "strongest_line_percent_of_area": null, "strongest_line_efficiency_1e-9_per_cm_per_sr": null, "total_efficiency_1e-9_per_cm_per_sr": null, "lines": [{"frequency_cm-1": 93, "symmetry": "B3g", "kinetic_energy_and_motion": "Pt 98%"}, {"frequency_cm-1": 100, "symmetry": "Ag", "kinetic_energy_and_motion": "Pt 97%"}, {"frequency_cm-1": 102, "symmetry": "B1g", "kinetic_energy_and_motion": "Pt 100%"}, {"frequency_cm-1": 221, "symmetry": "B1g", "kinetic_energy_and_motion": "Sc 100%"}, {"frequency_cm-1": 223, "symmetry": "Ag", "kinetic_energy_and_motion": "Sc 97%"}, {"frequency_cm-1": 244, "symmetry": "B3g", "kinetic_energy_and_motion": "Sc 98%"}], "optical_modes_by_where_symmetry_allows_them": {"Raman": "2Ag + 2B1g + 2B3g", "infrared": "3B1u + 3B2u + 2B3u", "neither Raman nor infrared": "Au"}}, "structure": {"cell": {"a": 4.232, "b": 9.251, "c": 5.241}, "sites": [["Sc", "4c", 0, 0.29, 0.25], ["Pt", "4c", 0, 0.599, 0.25], ["Zn", "4a", 0, 0, 0]], "relaxed_in": "r²SCAN", "starting_structure": "a calculated one from the Materials Project"}, "ground_state": {"method": "r²SCAN", "program": "dft", "energy_above_hull_meV_per_atom": 0, "magnetic_order": "none"}, "notes_on_the_results": {"notes": ["In r²SCAN the crystal has no gap, so any laser would be in resonance.", "A separate calculation of its harmonic spectrum, by frozen waves, found no imaginary mode at its own wavevectors.", "The remaining notes are on the crystal's structure and ground state.", "Learned potentials relaxed some other structures of this formula and put them higher, and DFT didn't calculate them, so one may still be lower."]}, "run_times": {"this_property": ["r²SCAN DFPT Γ-point phonons with their ground state (6 atoms, 960 k-points): 6.8 min on 16 vCPUs (AMD EPYC)."]}}